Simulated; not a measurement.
{"formula": "Ba2MnV2O8(OH)", "space_group": "P2_1/m", "property": "Bader charges", "method": {"name": "r²SCAN+U (U = 1.7 eV on Mn and 1 eV on V), with Bader's analysis of the density", "program": "our DFT code", "known_error": "In our tests on over 100 crystals, our DFT code's and VASP's mean charges of an element differed by 0.01 e in the median, and by about 0.3 e at most, in perchlorates, where our DFT code's match a calculation with all the electrons."}, "notes": ["Sites are numbered by element in the order of the structure's list, and are given only where an element's atoms differ by 0.05 e or more.", "A Bader charge is not an oxidation state: in a salt it's usually smaller, and in an alloy it also counts how the atoms share the space.", "Our own script averages the atoms' charges, and gives any maximum of the density on a bond between two like atoms of a non-metal or metalloid to those atoms.", "The remaining notes are on the crystal's structure and ground state.", "In our tests on oxides, the gap in r²SCAN with a U missed measured ones by 0.5 eV on average, and was about as often too wide as too narrow.", "r²SCAN+U can choose the wrong magnetic order, or give one to a crystal that really has none."], "caution": "The crystal's structure or ground state is in some doubt; see the notes after the results.", "values": {"mean_charges_e": {"Ba": 1.66, "Mn": 1.89, "V": 2.26, "O": -1.15, "H": 0.64}, "charges_of_unlike_sites_e": {"O1": -1.23, "O2": -1.07, "O3": -1.12, "O4": -1.23, "O5": -1.07, "O6": -1.18, "O7": -1.15}, "mean_basin_volumes_Å3": {"Ba": 23.3, "Mn": 7.9, "V": 7.4, "O": 14.9, "H": 1.5}}, "structure": {"cell": {"a": 7.884, "b": 6.213, "c": 9.057, "beta": 112.2}, "sites": [["Ba", "2e", 0.2661, 0.25, 0.7584], ["Ba", "2e", 0.6764, 0.25, 0.5895], ["Mn", "2a", 0, 0, 0], ["V", "2e", 0.0489, 0.25, 0.3311], ["V", "2e", 0.4487, 0.25, 0.1736], ["O", "2e", 0.2142, 0.25, 0.0504], ["O", "2e", 0.2686, 0.25, 0.4528], ["O", "2e", 0.5699, 0.25, 0.054], ["O", "2e", 0.8368, 0.25, 0.9389], ["O", "2e", 0.9273, 0.25, 0.4469], ["O", "4f", 0.0059, 0.0132, 0.2145], ["O", "4f", 0.4947, 0.5307, 0.7048], ["H", "2e", 0.7422, 0.25, 0.9877]], "relaxed_in": "r²SCAN+U (U = 1.7 eV on Mn and 1 eV on V)", "starting_structure": "a measured one from the Crystallography Open Database"}, "ground_state": {"method": "r²SCAN+U", "program": "our DFT code", "energy_above_hull_meV_per_atom": 0, "magnetic_order": "ferromagnetic", "kind_of_order_is_decided_in_this_method": false}, "notes_on_the_results": {"notes": ["The remaining notes are on the crystal's structure and ground state.", "The magnetic order is undecided, since the lowest states are too close to rank with confidence."]}, "run_times": {"this_property": ["Our DFT code, r²SCAN+U single point with Bader charges (30 atoms, 100 k-points, spin-polarised): 53 s on 16 vCPUs (AMD EPYC)."]}}